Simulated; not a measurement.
{"series": "Ions by the loss of I from HfIₙ, in the gas", "what_changes": "the number of I ligands, n", "about": "These values are gathered from the members' own records, and the series may have further members that aren't given here. A pair of members is compared in the methods that have both. The methods disagree on it if two put it in opposite orders, each by more than any stated margin, and it's otherwise too close to tell if one is within that margin. Signs are counted likewise. A percentage is null where the mean size is within the margin. Agreement between methods doesn't show that they're right.", "quantities": [{"quantity": "the threshold at 0 K of dissociative attachment, with the electron on what is lost, in eV", "methods_and_checks": ["A threshold is the least energy that an electron has to bring for the parts at rest, with no barrier or resonance calculated, and a negative one means that the step gives out energy. Single points in PySCF, in a triple-zeta basis with diffuse functions (quadruple zeta for CCSD(T)), on ωB97X-D3(BJ) structures, with a shared spin–orbit shift and, unless the value is vertical, zero-point energy. A member may never have been made. Each ion has the lowest form that any start reached. Other isomers weren't searched for, and may lie lower. Thresholds of attachment aren't checked against measurements."], "members": [{"member": "e⁻ + HfI → Hf + I⁻", "note": "In the reference determinant of B2GP-PLYP-D3(BJ), HfI is a mixture of spins (⟨S²⟩ is 1.01, against 0.75 for a pure doublet), which makes B2GP-PLYP-D3(BJ) less sure. One determinant may give only part of the spin–orbit lowering of the free Hf, so thresholds that produce it may be too high.", "ωB97M-V": 0.41, "PBE0-D3(BJ)": 0.49, "r²SCAN-D4": 0.49, "B2GP-PLYP-D3(BJ)": 0.65, "CCSD(T)": 0.51}, {"member": "e⁻ + HfI2 → HfI + I⁻", "note": "In ωB97M-V, HfI2 is a mixture of spins (⟨S²⟩ is 0.25, against 0.00 for a pure singlet), and no energy is corrected for that. In the reference determinant of B2GP-PLYP-D3(BJ), HfI is a mixture of spins (⟨S²⟩ is 1.01, against 0.75 for a pure doublet), which makes B2GP-PLYP-D3(BJ) less sure.", "ωB97M-V": 0.8, "PBE0-D3(BJ)": 0.9, "r²SCAN-D4": 0.96, "B2GP-PLYP-D3(BJ)": 1.02, "CCSD(T)": 0.75}, {"member": "e⁻ + HfI3 → HfI2 + I⁻", "note": "In ωB97M-V, HfI2 is a mixture of spins (⟨S²⟩ is 0.25, against 0.00 for a pure singlet), and no energy is corrected for that.", "ωB97M-V": 0.54, "PBE0-D3(BJ)": 0.81, "r²SCAN-D4": 0.88, "B2GP-PLYP-D3(BJ)": 0.9, "CCSD(T)": 0.68}, {"member": "e⁻ + HfI4 → HfI3 + I⁻", "ωB97M-V": 0.65, "PBE0-D3(BJ)": 0.76, "r²SCAN-D4": 0.69, "B2GP-PLYP-D3(BJ)": 0.99, "CCSD(T)": 0.72}], "agreement": {"margin": 0.05, "all methods": {"on_each_member's_sign": {"agree": 4, "disagree": 0}, "on_each_pair's_order": {"agree": 4, "disagree": 1, "too_close_to_tell": 1}}, "PBE0-D3(BJ) against ωB97M-V": {"on_each_member's_sign": {"agree": 4, "disagree": 0}, "on_each_pair's_order": {"agree": 5, "disagree": 0, "too_close_to_tell": 1}, "mean_difference": 0.14, "mean_absolute_difference_as_percent_of_the_mean_size": 23.3, "mean_absolute_difference_in_changes_between_members_as_percent_of_their_mean_size": 45.3}, "r²SCAN-D4 against ωB97M-V": {"on_each_member's_sign": {"agree": 4, "disagree": 0}, "on_each_pair's_order": {"agree": 5, "disagree": 1}, "mean_difference": 0.155, "mean_absolute_difference_as_percent_of_the_mean_size": 25.8, "mean_absolute_difference_in_changes_between_members_as_percent_of_their_mean_size": 76.6}, "B2GP-PLYP-D3(BJ) against ωB97M-V": {"on_each_member's_sign": {"agree": 4, "disagree": 0}, "on_each_pair's_order": {"agree": 5, "disagree": 0, "too_close_to_tell": 1}, "mean_difference": 0.29, "mean_absolute_difference_as_percent_of_the_mean_size": 48.3, "mean_absolute_difference_in_changes_between_members_as_percent_of_their_mean_size": 40.6}, "CCSD(T) against ωB97M-V": {"on_each_member's_sign": {"agree": 4, "disagree": 0}, "on_each_pair's_order": {"agree": 4, "disagree": 0, "too_close_to_tell": 2}, "mean_difference": 0.065, "mean_absolute_difference_as_percent_of_the_mean_size": 15.0, "mean_absolute_difference_in_changes_between_members_as_percent_of_their_mean_size": 46.9}}}, {"quantity": "the threshold at 0 K of dissociative ionisation, in eV", "methods_and_checks": ["A threshold is the least energy that an electron has to bring for the parts at rest, with no barrier or resonance calculated, and a negative one means that the step gives out energy. Single points in PySCF, in a triple-zeta basis with diffuse functions (quadruple zeta for CCSD(T)), on ωB97X-D3(BJ) structures, with a shared spin–orbit shift and, unless the value is vertical, zero-point energy. A member may never have been made. Each ion has the lowest form that any start reached. Other isomers weren't searched for, and may lie lower. The check that follows covers only the members that are marked as within it. On 16 measured thresholds of dissociative ionisation (of halomethanes, three hydrides and three carbonyls), ωB97M-V is off by a mean of 0.25 eV (2.1%), which passes the limit of 3% that was set beforehand, as do its trends."], "members": [{"member": "e⁻ + HfI → Hf⁺ + I + 2 e⁻", "note": "The spin–orbit shift, which is only rough for a transition metal's ions, is 0.39 eV for this value. In the reference determinant of B2GP-PLYP-D3(BJ), HfI is a mixture of spins (⟨S²⟩ is 1.01, against 0.75 for a pure doublet), which makes B2GP-PLYP-D3(BJ) less sure. Its own record has more doubts.", "ωB97M-V": 9.79, "PBE0-D3(BJ)": 10.04, "r²SCAN-D4": 10.04, "B2GP-PLYP-D3(BJ)": 10.06, "CCSD(T)": 9.89}, {"member": "e⁻ + HfI2 → HfI⁺ + I + 2 e⁻", "note": "The spin–orbit shift, which is only rough for a transition metal's ions, is 0.33 eV for this value. In ωB97M-V, HfI2 is a mixture of spins (⟨S²⟩ is 0.25, against 0.00 for a pure singlet), and no energy is corrected for that. Its own record has more doubts.", "ωB97M-V": 10.57, "PBE0-D3(BJ)": 10.6, "r²SCAN-D4": 10.6, "B2GP-PLYP-D3(BJ)": 10.68, "CCSD(T)": 10.57}, {"member": "e⁻ + HfI3 → HfI2⁺ + I + 2 e⁻", "ωB97M-V": 10.9, "PBE0-D3(BJ)": 10.9, "r²SCAN-D4": 10.97, "B2GP-PLYP-D3(BJ)": 10.92, "CCSD(T)": 10.9}, {"member": "e⁻ + HfI4 → HfI3⁺ + I + 2 e⁻", "ωB97M-V": 10.97, "PBE0-D3(BJ)": 10.98, "r²SCAN-D4": 11.0, "B2GP-PLYP-D3(BJ)": 11.06, "CCSD(T)": 10.93}], "agreement": {"margin": 0.05, "all methods": {"on_each_member's_sign": {"agree": 4, "disagree": 0}, "on_each_pair's_order": {"agree": 5, "disagree": 0, "too_close_to_tell": 1}}, "PBE0-D3(BJ) against ωB97M-V": {"on_each_member's_sign": {"agree": 4, "disagree": 0}, "on_each_pair's_order": {"agree": 6, "disagree": 0}, "mean_difference": 0.0725, "mean_absolute_difference_as_percent_of_the_mean_size": 0.7, "mean_absolute_difference_in_changes_between_members_as_percent_of_their_mean_size": 19.9}, "r²SCAN-D4 against ωB97M-V": {"on_each_member's_sign": {"agree": 4, "disagree": 0}, "on_each_pair's_order": {"agree": 5, "disagree": 0, "too_close_to_tell": 1}, "mean_difference": 0.095, "mean_absolute_difference_as_percent_of_the_mean_size": 0.9, "mean_absolute_difference_in_changes_between_members_as_percent_of_their_mean_size": 18.1}, "B2GP-PLYP-D3(BJ) against ωB97M-V": {"on_each_member's_sign": {"agree": 4, "disagree": 0}, "on_each_pair's_order": {"agree": 6, "disagree": 0}, "mean_difference": 0.123, "mean_absolute_difference_as_percent_of_the_mean_size": 1.2, "mean_absolute_difference_in_changes_between_members_as_percent_of_their_mean_size": 19.9}, "CCSD(T) against ωB97M-V": {"on_each_member's_sign": {"agree": 4, "disagree": 0}, "on_each_pair's_order": {"agree": 5, "disagree": 0, "too_close_to_tell": 1}, "mean_difference": 0.015, "mean_absolute_difference_as_percent_of_the_mean_size": 0.3, "mean_absolute_difference_in_changes_between_members_as_percent_of_their_mean_size": 10.9}}}, {"quantity": "the threshold at 0 K of dissociative attachment, with the electron on what remains, in eV", "methods_and_checks": ["A threshold is the least energy that an electron has to bring for the parts at rest, with no barrier or resonance calculated, and a negative one means that the step gives out energy. Single points in PySCF, in a triple-zeta basis with diffuse functions (quadruple zeta for CCSD(T)), on ωB97X-D3(BJ) structures, with a shared spin–orbit shift and, unless the value is vertical, zero-point energy. A member may never have been made. Each ion has the lowest form that any start reached. Other isomers weren't searched for, and may lie lower. Thresholds of attachment aren't checked against measurements."], "members": [{"member": "e⁻ + HfI2 → HfI⁻ + I", "note": "The spin–orbit shift, which is only rough for a transition metal's ions, is 0.39 eV for this value. In ωB97M-V, HfI2 is a mixture of spins (⟨S²⟩ is 0.25, against 0.00 for a pure singlet), and no energy is corrected for that.", "ωB97M-V": 2.92, "PBE0-D3(BJ)": 2.94, "r²SCAN-D4": 2.95, "B2GP-PLYP-D3(BJ)": 3.11, "CCSD(T)": 2.87}, {"member": "e⁻ + HfI3 → HfI2⁻ + I", "note": "The spin–orbit shift, which is only rough for a transition metal's ions, is 0.36 eV for this value.", "ωB97M-V": 1.99, "PBE0-D3(BJ)": 2.35, "r²SCAN-D4": 2.52, "B2GP-PLYP-D3(BJ)": 2.3, "CCSD(T)": 2.09}, {"member": "e⁻ + HfI4 → HfI3⁻ + I", "note": "The triplet of HfI3⁻ lies too close to its singlet to be sure of its spin. In ωB97M-V, HfI3⁻ is a mixture of spins (⟨S²⟩ is 0.46, against 0.00 for a pure singlet), and no energy is corrected for that.", "ωB97M-V": 2.06, "PBE0-D3(BJ)": 2.34, "r²SCAN-D4": 2.29, "B2GP-PLYP-D3(BJ)": 2.58, "CCSD(T)": 2.21}], "agreement": {"margin": 0.05, "all methods": {"on_each_member's_sign": {"agree": 3, "disagree": 0}, "on_each_pair's_order": {"agree": 2, "disagree": 1}}, "PBE0-D3(BJ) against ωB97M-V": {"on_each_member's_sign": {"agree": 3, "disagree": 0}, "on_each_pair's_order": {"agree": 2, "disagree": 0, "too_close_to_tell": 1}, "mean_difference": 0.22, "mean_absolute_difference_as_percent_of_the_mean_size": 9.5, "mean_absolute_difference_in_changes_between_members_as_percent_of_their_mean_size": 36.6}, "r²SCAN-D4 against ωB97M-V": {"on_each_member's_sign": {"agree": 3, "disagree": 0}, "on_each_pair's_order": {"agree": 2, "disagree": 1}, "mean_difference": 0.263, "mean_absolute_difference_as_percent_of_the_mean_size": 11.3, "mean_absolute_difference_in_changes_between_members_as_percent_of_their_mean_size": 53.8}, "B2GP-PLYP-D3(BJ) against ωB97M-V": {"on_each_member's_sign": {"agree": 3, "disagree": 0}, "on_each_pair's_order": {"agree": 3, "disagree": 0}, "mean_difference": 0.34, "mean_absolute_difference_as_percent_of_the_mean_size": 14.6, "mean_absolute_difference_in_changes_between_members_as_percent_of_their_mean_size": 35.5}, "CCSD(T) against ωB97M-V": {"on_each_member's_sign": {"agree": 3, "disagree": 0}, "on_each_pair's_order": {"agree": 3, "disagree": 0}, "mean_difference": 0.0667, "mean_absolute_difference_as_percent_of_the_mean_size": 4.3, "mean_absolute_difference_in_changes_between_members_as_percent_of_their_mean_size": 21.5}}}]}